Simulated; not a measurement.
{"series": "the passivants of one O vacancy (at O80, a vacancy of O) in a stack of amorphous HfO₂ on amorphous SiO₂, by the passivant", "what_changes": "the passivant", "about": "These values are gathered from the members' own records, and the series may have further members that aren't given here. A pair of members is compared in the methods that have both. The methods disagree on it if two put it in opposite orders, each by more than any stated margin, and it's otherwise too close to tell if one is within that margin. Signs are counted likewise. A percentage is null where the mean size is within the margin. Agreement between methods doesn't show that they're right.", "quantities": [{"quantity": "the binding energy against the free atoms or radicals, in eV, with the Fermi level at mid-gap in amorphous HfO₂", "methods_and_checks": ["Plane-wave PAW DFT, with waves that fade out about a cutoff of 510 eV and end at 561, the one k-point (¼, ¼, ¼) and 0.01 eV of Gaussian smearing. The meta-GGA r²SCAN and the screened hybrid HSE06 each relaxed all the atoms, at a fixed lattice. The learned potential PET-MAD proposed the forms. Each defect is in its lowest held charge, and a group such as OH is whole unless a note says otherwise. A layer's band edges are calculated apart, in the same functional on a k-mesh, and lined up by the potential at its inner atoms. They are the bulk material's, and lack a thin layer's confinement, though a monolayer's are those of the lone sheet. A crystal's have r²SCAN's shift from spin–orbit coupling, which nothing else has, and a glass's lie in the tails of its bands. Against 10 measured activation energies of H₂'s reaction with dangling bonds and of the H's loss, with zero-point terms, HSE06 was 0.35 eV off on average (16% of their size). That missed our marks, but beat predicting no change between like cases. The others' mean misses were: HISS 0.36 eV (17%), r²SCAN 0.39 eV (18%). At the Si and Ge of a channel, its barriers counted from H₂ in the gas were on average 0.33 eV too low (21%), and its energies to free an H atom 0.48 eV too high (18%). Some of the measured barriers count from H₂ dissolved in the oxide, which could move that first error by 0.1 eV (6%) either way. Those are all in Si, SiGe, SiC or SiO₂, and no other material's, passivant's or step's energy was checked. r²SCAN's anharmonic X–H stretches were on average 2.6% from 12 measured ones, some of them on free surfaces. That failed our check, as it did no better between like cases than predicting no change. Against 10 measured levels of dangling bonds at Si and SiC under SiO₂, HSE06 was 0.58 eV off on average (28% of the gap). That failed our check, as it did no better between like cases than predicting no change. On Si its +1/0 levels were on average 0.31 eV too low (28%), and its 0/−1 levels 0.13 eV too high (12%). On SiC those of a C adatom over a second-layer C, which may not be the measured centre, were 2.01 eV too high (62%). Against 46 measured levels of main-group defects in bulk crystals, placed in the middle of such stacks' channels, HSE06 gave a value for 43, and was 0.13 eV off on average (7% of the gap). That missed our marks, but beat predicting no change between like cases. Against 24 measured levels of transition metals placed likewise, HSE06 was 0.18 eV off on average (13% of the gap). That passed our check. Against 9 measured levels in insulators, which are less surely assigned, HSE06 gave a value for 7, and was 0.54 eV off on average (8% of the insulator's calculated gap), mostly too low. That missed our marks, but beat predicting no change between like cases. Against 36 measured valence offsets at insulators, HSE06 was 0.73 eV off on average (36% of their size), mostly too low. That missed our marks, but beat predicting no change between like cases. HSE06's isotropic hyperfine couplings were a median of 22% from 9 measured ones. That missed our marks, but beat predicting no change between like cases. For amorphous HfO₂ on amorphous SiO₂, the HSE06 barrier for holes from amorphous HfO₂ into amorphous SiO₂, as a mean over its interfaces, is 0.37 eV (36%) under the median of 2 laboratories' measurements."], "members": [{"member": "2 F", "note": "At mid-gap HSE06 has the charge +2 when bare, and 0 with the passivant. Bare: In HSE06's charge +2 and +1 the atoms that have moved or rebonded reach nearly or right across the cell, so that form may need its own periodic images. Bare: In HSE06's charge +2 the stack has rebonded well beyond the defect, and an atom over 5 Å away has moved by over 1 Å. Its energy and levels include that rearrangement. With the passivant: In HSE06 these atoms have left their sites in the clean stack, by up to 3.4 Å: in charge 0, O210 and O215. The energies and levels of such a charge include that rearrangement. ", "HSE06": 9.1, "HISS": 9.06, "r²SCAN": 10.27}, {"member": "2 H", "note": "At mid-gap HSE06 has the charge +2 when bare, and +2 with the passivant. Bare: In HSE06's charge +2 and +1 the atoms that have moved or rebonded reach nearly or right across the cell, so that form may need its own periodic images. In HSE06's charge +4 the passivant has left the vacancy's neighbours, and bonds only to O210 and O120. That charge's energies and levels are those of the open vacancy with the passivant beside it. In HSE06's charge +3 the passivant has left the vacancy's neighbours, and bonds only to O210 and O120. That charge's energies and levels are those of the open vacancy with the passivant beside it. Bare: In HSE06's charge +2 the stack has rebonded well beyond the defect, and an atom over 5 Å away has moved by over 1 Å. Its energy and levels include that rearrangement.", "HSE06": 4.8, "HISS": 4.91, "r²SCAN": 4.97}, {"member": "Cl", "note": "At mid-gap HSE06 has the charge +2 when bare, and +1 with the passivant. Bare: In HSE06's charge +2 and +1 the atoms that have moved or rebonded reach nearly or right across the cell, so that form may need its own periodic images. Bare: In HSE06's charge +2 the stack has rebonded well beyond the defect, and an atom over 5 Å away has moved by over 1 Å. Its energy and levels include that rearrangement. With the passivant: In HSE06's charge +3 the stack's own anions have bonded to each other (O79–O224), which takes two holes. A level that makes such a bond may be the stack's own, and the search reaches it beside only some defects."}, {"member": "F", "note": "At mid-gap HSE06 has the charge +2 when bare, and +1 with the passivant. Bare: In HSE06's charge +2 and +1 the atoms that have moved or rebonded reach nearly or right across the cell, so that form may need its own periodic images. Bare: In HSE06's charge +2 the stack has rebonded well beyond the defect, and an atom over 5 Å away has moved by over 1 Å. Its energy and levels include that rearrangement. With the passivant: In HSE06 these atoms have left their sites in the clean stack, by up to 1.8 Å: in charge −1, O191. The energies and levels of such a charge include that rearrangement.", "HSE06": 5.29, "HISS": 5.33, "r²SCAN": 5.84}, {"member": "H", "note": "At mid-gap HSE06 has the charge +2 when bare, and +1 with the passivant. Bare: In HSE06's charge +2 and +1 the atoms that have moved or rebonded reach nearly or right across the cell, so that form may need its own periodic images. In HSE06's charge +3 the passivant has left the vacancy's neighbours, and bonds only to O79. That charge's energies and levels are those of the open vacancy with the passivant beside it. In HSE06's charge +2 the passivant has left the vacancy's neighbours, and bonds only to O210. That charge's energies and levels are those of the open vacancy with the passivant beside it. Bare: In HSE06's charge +2 the stack has rebonded well beyond the defect, and an atom over 5 Å away has moved by over 1 Å. Its energy and levels include that rearrangement. With the passivant: In r²SCAN charge +3 lies 0.83 eV lower, by its relaxation alone, once the defect has moved to a site nearby, which isn't counted here. With the passivant: In HSE06 these atoms have left their sites in the clean stack, by up to 1.8 Å: in charge −1, O191. The energies and levels of such a charge include that rearrangement."}, {"member": "N", "note": "At mid-gap HSE06 has the charge +2 when bare, and −1 with the passivant. Bare: In HSE06's charge +2 and +1 the atoms that have moved or rebonded reach nearly or right across the cell, so that form may need its own periodic images. In HSE06's charge +5 the passivant has left the vacancy's neighbours, and bonds only to O79 and O210. That charge's energies and levels are those of the open vacancy with the passivant beside it. In HSE06's charge +4 and +2 the passivated vacancy has moved or spread, by the test that the bare one has. Such a charge's energies and levels include that rearrangement. Bare: In HSE06's charge +2 the stack has rebonded well beyond the defect, and an atom over 5 Å away has moved by over 1 Å. Its energy and levels include that rearrangement. With the passivant: In HSE06 these atoms have left their sites in the clean stack, by up to 2.6 Å: in charge +4 and +2, N226 and O79. The energies and levels of such a charge include that rearrangement. With the passivant: In charge +5 the atoms ended in different forms in HSE06 and r²SCAN, so part of their difference is one of structure. With the passivant: In HSE06's charge +5 and +3 the stack has rebonded well beyond the defect, and an atom over 5 Å away has moved by over 1 Å. Its energy and levels include that rearrangement. ", "HSE06": 3.97, "HISS": 3.36, "r²SCAN": 4.79}]}, {"quantity": "the energy that passivation takes up, in eV, with atoms exchanged with their elements and the Fermi level at mid-gap in amorphous HfO₂", "methods_and_checks": ["Plane-wave PAW DFT, with waves that fade out about a cutoff of 510 eV and end at 561, the one k-point (¼, ¼, ¼) and 0.01 eV of Gaussian smearing. The meta-GGA r²SCAN and the screened hybrid HSE06 each relaxed all the atoms, at a fixed lattice. The learned potential PET-MAD proposed the forms. Each defect is in its lowest held charge, and a group such as OH is whole unless a note says otherwise. A layer's band edges are calculated apart, in the same functional on a k-mesh, and lined up by the potential at its inner atoms. They are the bulk material's, and lack a thin layer's confinement, though a monolayer's are those of the lone sheet. A crystal's have r²SCAN's shift from spin–orbit coupling, which nothing else has, and a glass's lie in the tails of its bands. Against 10 measured activation energies of H₂'s reaction with dangling bonds and of the H's loss, with zero-point terms, HSE06 was 0.35 eV off on average (16% of their size). That missed our marks, but beat predicting no change between like cases. The others' mean misses were: HISS 0.36 eV (17%), r²SCAN 0.39 eV (18%). At the Si and Ge of a channel, its barriers counted from H₂ in the gas were on average 0.33 eV too low (21%), and its energies to free an H atom 0.48 eV too high (18%). Some of the measured barriers count from H₂ dissolved in the oxide, which could move that first error by 0.1 eV (6%) either way. Those are all in Si, SiGe, SiC or SiO₂, and no other material's, passivant's or step's energy was checked. r²SCAN's anharmonic X–H stretches were on average 2.6% from 12 measured ones, some of them on free surfaces. That failed our check, as it did no better between like cases than predicting no change. Against 10 measured levels of dangling bonds at Si and SiC under SiO₂, HSE06 was 0.58 eV off on average (28% of the gap). That failed our check, as it did no better between like cases than predicting no change. On Si its +1/0 levels were on average 0.31 eV too low (28%), and its 0/−1 levels 0.13 eV too high (12%). On SiC those of a C adatom over a second-layer C, which may not be the measured centre, were 2.01 eV too high (62%). Against 46 measured levels of main-group defects in bulk crystals, placed in the middle of such stacks' channels, HSE06 gave a value for 43, and was 0.13 eV off on average (7% of the gap). That missed our marks, but beat predicting no change between like cases. Against 24 measured levels of transition metals placed likewise, HSE06 was 0.18 eV off on average (13% of the gap). That passed our check. Against 9 measured levels in insulators, which are less surely assigned, HSE06 gave a value for 7, and was 0.54 eV off on average (8% of the insulator's calculated gap), mostly too low. That missed our marks, but beat predicting no change between like cases. Against 36 measured valence offsets at insulators, HSE06 was 0.73 eV off on average (36% of their size), mostly too low. That missed our marks, but beat predicting no change between like cases. HSE06's isotropic hyperfine couplings were a median of 22% from 9 measured ones. That missed our marks, but beat predicting no change between like cases. For amorphous HfO₂ on amorphous SiO₂, the HSE06 barrier for holes from amorphous HfO₂ into amorphous SiO₂, as a mean over its interfaces, is 0.37 eV (36%) under the median of 2 laboratories' measurements."], "members": [{"member": "2 F", "note": "At mid-gap HSE06 has the charge +2 when bare, and 0 with the passivant. Bare: In HSE06's charge +2 and +1 the atoms that have moved or rebonded reach nearly or right across the cell, so that form may need its own periodic images. Bare: In HSE06's charge +2 the stack has rebonded well beyond the defect, and an atom over 5 Å away has moved by over 1 Å. Its energy and levels include that rearrangement. With the passivant: In HSE06 these atoms have left their sites in the clean stack, by up to 3.4 Å: in charge 0, O210 and O215. The energies and levels of such a charge include that rearrangement. ", "HSE06": -7.55, "HISS": -7.76, "r²SCAN": -8.56}, {"member": "2 H", "note": "At mid-gap HSE06 has the charge +2 when bare, and +2 with the passivant. Bare: In HSE06's charge +2 and +1 the atoms that have moved or rebonded reach nearly or right across the cell, so that form may need its own periodic images. In HSE06's charge +4 the passivant has left the vacancy's neighbours, and bonds only to O210 and O120. That charge's energies and levels are those of the open vacancy with the passivant beside it. In HSE06's charge +3 the passivant has left the vacancy's neighbours, and bonds only to O210 and O120. That charge's energies and levels are those of the open vacancy with the passivant beside it. Bare: In HSE06's charge +2 the stack has rebonded well beyond the defect, and an atom over 5 Å away has moved by over 1 Å. Its energy and levels include that rearrangement.", "r²SCAN": -0.3}, {"member": "2 La in place of 2 Hf beside it", "note": "At mid-gap HSE06 has the charge +2 when bare, and 0 with the passivant. Bare: In HSE06's charge +2 and +1 the atoms that have moved or rebonded reach nearly or right across the cell, so that form may need its own periodic images. Bare: In HSE06's charge +2 the stack has rebonded well beyond the defect, and an atom over 5 Å away has moved by over 1 Å. Its energy and levels include that rearrangement. With the passivant: In HSE06 these atoms have left their sites in the clean stack, by up to 2.2 Å: in charge +2, +1 and −1, O72 and O179; in charge 0 and −2, O72. The energies and levels of such a charge include that rearrangement. With the passivant: In HSE06's charge +2 the stack's own anions have bonded to each other (O78–O97), which takes two holes. A level that makes such a bond may be the stack's own, and the search reaches it beside only some defects.", "HSE06": -0.4}, {"member": "Cl", "note": "At mid-gap HSE06 has the charge +2 when bare, and +1 with the passivant. Bare: In HSE06's charge +2 and +1 the atoms that have moved or rebonded reach nearly or right across the cell, so that form may need its own periodic images. Bare: In HSE06's charge +2 the stack has rebonded well beyond the defect, and an atom over 5 Å away has moved by over 1 Å. Its energy and levels include that rearrangement. With the passivant: In HSE06's charge +3 the stack's own anions have bonded to each other (O79–O224), which takes two holes. A level that makes such a bond may be the stack's own, and the search reaches it beside only some defects.", "HSE06": -0.6}, {"member": "F", "note": "At mid-gap HSE06 has the charge +2 when bare, and +1 with the passivant. Bare: In HSE06's charge +2 and +1 the atoms that have moved or rebonded reach nearly or right across the cell, so that form may need its own periodic images. Bare: In HSE06's charge +2 the stack has rebonded well beyond the defect, and an atom over 5 Å away has moved by over 1 Å. Its energy and levels include that rearrangement. With the passivant: In HSE06 these atoms have left their sites in the clean stack, by up to 1.8 Å: in charge −1, O191. The energies and levels of such a charge include that rearrangement.", "HSE06": -4.51, "HISS": -4.68, "r²SCAN": -4.98}, {"member": "H", "note": "At mid-gap HSE06 has the charge +2 when bare, and +1 with the passivant. Bare: In HSE06's charge +2 and +1 the atoms that have moved or rebonded reach nearly or right across the cell, so that form may need its own periodic images. In HSE06's charge +3 the passivant has left the vacancy's neighbours, and bonds only to O79. That charge's energies and levels are those of the open vacancy with the passivant beside it. In HSE06's charge +2 the passivant has left the vacancy's neighbours, and bonds only to O210. That charge's energies and levels are those of the open vacancy with the passivant beside it. Bare: In HSE06's charge +2 the stack has rebonded well beyond the defect, and an atom over 5 Å away has moved by over 1 Å. Its energy and levels include that rearrangement. With the passivant: In r²SCAN charge +3 lies 0.83 eV lower, by its relaxation alone, once the defect has moved to a site nearby, which isn't counted here. With the passivant: In HSE06 these atoms have left their sites in the clean stack, by up to 1.8 Å: in charge −1, O191. The energies and levels of such a charge include that rearrangement.", "HSE06": 0.02, "HISS": -0.07}, {"member": "N", "note": "At mid-gap HSE06 has the charge +2 when bare, and −1 with the passivant. Bare: In HSE06's charge +2 and +1 the atoms that have moved or rebonded reach nearly or right across the cell, so that form may need its own periodic images. In HSE06's charge +5 the passivant has left the vacancy's neighbours, and bonds only to O79 and O210. That charge's energies and levels are those of the open vacancy with the passivant beside it. In HSE06's charge +4 and +2 the passivated vacancy has moved or spread, by the test that the bare one has. Such a charge's energies and levels include that rearrangement. Bare: In HSE06's charge +2 the stack has rebonded well beyond the defect, and an atom over 5 Å away has moved by over 1 Å. Its energy and levels include that rearrangement. With the passivant: In HSE06 these atoms have left their sites in the clean stack, by up to 2.6 Å: in charge +4 and +2, N226 and O79. The energies and levels of such a charge include that rearrangement. With the passivant: In charge +5 the atoms ended in different forms in HSE06 and r²SCAN, so part of their difference is one of structure. With the passivant: In HSE06's charge +5 and +3 the stack has rebonded well beyond the defect, and an atom over 5 Å away has moved by over 1 Å. Its energy and levels include that rearrangement. ", "r²SCAN": -0.01}]}, {"quantity": "the level +4/+3 with the passivant, in eV over the valence edge of amorphous HfO₂", "methods_and_checks": ["Plane-wave PAW DFT, with waves that fade out about a cutoff of 510 eV and end at 561, the one k-point (¼, ¼, ¼) and 0.01 eV of Gaussian smearing. The meta-GGA r²SCAN and the screened hybrid HSE06 each relaxed all the atoms, at a fixed lattice. The learned potential PET-MAD proposed the forms. Each defect is in its lowest held charge, and a group such as OH is whole unless a note says otherwise. A layer's band edges are calculated apart, in the same functional on a k-mesh, and lined up by the potential at its inner atoms. They are the bulk material's, and lack a thin layer's confinement, though a monolayer's are those of the lone sheet. A crystal's have r²SCAN's shift from spin–orbit coupling, which nothing else has, and a glass's lie in the tails of its bands. Against 10 measured activation energies of H₂'s reaction with dangling bonds and of the H's loss, with zero-point terms, HSE06 was 0.35 eV off on average (16% of their size). That missed our marks, but beat predicting no change between like cases. The others' mean misses were: HISS 0.36 eV (17%), r²SCAN 0.39 eV (18%). At the Si and Ge of a channel, its barriers counted from H₂ in the gas were on average 0.33 eV too low (21%), and its energies to free an H atom 0.48 eV too high (18%). Some of the measured barriers count from H₂ dissolved in the oxide, which could move that first error by 0.1 eV (6%) either way. Those are all in Si, SiGe, SiC or SiO₂, and no other material's, passivant's or step's energy was checked. r²SCAN's anharmonic X–H stretches were on average 2.6% from 12 measured ones, some of them on free surfaces. That failed our check, as it did no better between like cases than predicting no change. Against 10 measured levels of dangling bonds at Si and SiC under SiO₂, HSE06 was 0.58 eV off on average (28% of the gap). That failed our check, as it did no better between like cases than predicting no change. On Si its +1/0 levels were on average 0.31 eV too low (28%), and its 0/−1 levels 0.13 eV too high (12%). On SiC those of a C adatom over a second-layer C, which may not be the measured centre, were 2.01 eV too high (62%). Against 46 measured levels of main-group defects in bulk crystals, placed in the middle of such stacks' channels, HSE06 gave a value for 43, and was 0.13 eV off on average (7% of the gap). That missed our marks, but beat predicting no change between like cases. Against 24 measured levels of transition metals placed likewise, HSE06 was 0.18 eV off on average (13% of the gap). That passed our check. Against 9 measured levels in insulators, which are less surely assigned, HSE06 gave a value for 7, and was 0.54 eV off on average (8% of the insulator's calculated gap), mostly too low. That missed our marks, but beat predicting no change between like cases. Against 36 measured valence offsets at insulators, HSE06 was 0.73 eV off on average (36% of their size), mostly too low. That missed our marks, but beat predicting no change between like cases. HSE06's isotropic hyperfine couplings were a median of 22% from 9 measured ones. That missed our marks, but beat predicting no change between like cases. For amorphous HfO₂ on amorphous SiO₂, the HSE06 barrier for holes from amorphous HfO₂ into amorphous SiO₂, as a mean over its interfaces, is 0.37 eV (36%) under the median of 2 laboratories' measurements."], "members": [{"member": "2 H", "note": "In HSE06 these two charges are never the lowest together. In HSE06's charge +4 the passivant has left the vacancy's neighbours, and bonds only to O210 and O120. That charge's energies and levels are those of the open vacancy with the passivant beside it. In HSE06's charge +3 the passivant has left the vacancy's neighbours, and bonds only to O210 and O120. That charge's energies and levels are those of the open vacancy with the passivant beside it. Bare: In HSE06's charge +2 the stack has rebonded well beyond the defect, and an atom over 5 Å away has moved by over 1 Å. Its energy and levels include that rearrangement.", "HSE06": 3.93, "HISS": 4.52, "TASK": 3.42, "r²SCAN": 3.16}, {"member": "N", "note": "In HSE06 these two charges are never the lowest together. In HSE06's charge +5 the passivant has left the vacancy's neighbours, and bonds only to O79 and O210. That charge's energies and levels are those of the open vacancy with the passivant beside it. In HSE06's charge +4 and +2 the passivated vacancy has moved or spread, by the test that the bare one has. Such a charge's energies and levels include that rearrangement. Bare: In HSE06's charge +2 the stack has rebonded well beyond the defect, and an atom over 5 Å away has moved by over 1 Å. Its energy and levels include that rearrangement. With the passivant: In HSE06 these atoms have left their sites in the clean stack, by up to 2.6 Å: in charge +4 and +2, N226 and O79. The energies and levels of such a charge include that rearrangement. With the passivant: In charge +5 the atoms ended in different forms in HSE06 and r²SCAN, so part of their difference is one of structure. With the passivant: In HSE06's charge +5 and +3 the stack has rebonded well beyond the defect, and an atom over 5 Å away has moved by over 1 Å. Its energy and levels include that rearrangement. ", "HSE06": 1.43, "HISS": 2.06, "TASK": 0.67, "r²SCAN": 0.64}], "agreement": {"margin": 0.05, "HISS against HSE06": {"on_each_member's_sign": {"agree": 2, "disagree": 0}, "on_each_pair's_order": {"agree": 1, "disagree": 0}, "mean_absolute_difference_as_percent_of_the_mean_size": 22.8, "mean_absolute_difference_in_changes_between_members_as_percent_of_their_mean_size": 1.6}, "TASK against HSE06": {"on_each_member's_sign": {"agree": 2, "disagree": 0}, "on_each_pair's_order": {"agree": 1, "disagree": 0}, "mean_difference": -0.635, "mean_absolute_difference_as_percent_of_the_mean_size": 23.7, "mean_absolute_difference_in_changes_between_members_as_percent_of_their_mean_size": 10.0}, "r²SCAN against HSE06": {"on_each_member's_sign": {"agree": 2, "disagree": 0}, "on_each_pair's_order": {"agree": 1, "disagree": 0}, "mean_difference": -0.78, "mean_absolute_difference_as_percent_of_the_mean_size": 29.1, "mean_absolute_difference_in_changes_between_members_as_percent_of_their_mean_size": 0.8}}}, {"quantity": "the level +4/+2 with the passivant, in eV over the valence edge of amorphous HfO₂", "methods_and_checks": ["Plane-wave PAW DFT, with waves that fade out about a cutoff of 510 eV and end at 561, the one k-point (¼, ¼, ¼) and 0.01 eV of Gaussian smearing. The meta-GGA r²SCAN and the screened hybrid HSE06 each relaxed all the atoms, at a fixed lattice. The learned potential PET-MAD proposed the forms. Each defect is in its lowest held charge, and a group such as OH is whole unless a note says otherwise. A layer's band edges are calculated apart, in the same functional on a k-mesh, and lined up by the potential at its inner atoms. They are the bulk material's, and lack a thin layer's confinement, though a monolayer's are those of the lone sheet. A crystal's have r²SCAN's shift from spin–orbit coupling, which nothing else has, and a glass's lie in the tails of its bands. Against 10 measured activation energies of H₂'s reaction with dangling bonds and of the H's loss, with zero-point terms, HSE06 was 0.35 eV off on average (16% of their size). That missed our marks, but beat predicting no change between like cases. The others' mean misses were: HISS 0.36 eV (17%), r²SCAN 0.39 eV (18%). At the Si and Ge of a channel, its barriers counted from H₂ in the gas were on average 0.33 eV too low (21%), and its energies to free an H atom 0.48 eV too high (18%). Some of the measured barriers count from H₂ dissolved in the oxide, which could move that first error by 0.1 eV (6%) either way. Those are all in Si, SiGe, SiC or SiO₂, and no other material's, passivant's or step's energy was checked. r²SCAN's anharmonic X–H stretches were on average 2.6% from 12 measured ones, some of them on free surfaces. That failed our check, as it did no better between like cases than predicting no change. Against 10 measured levels of dangling bonds at Si and SiC under SiO₂, HSE06 was 0.58 eV off on average (28% of the gap). That failed our check, as it did no better between like cases than predicting no change. On Si its +1/0 levels were on average 0.31 eV too low (28%), and its 0/−1 levels 0.13 eV too high (12%). On SiC those of a C adatom over a second-layer C, which may not be the measured centre, were 2.01 eV too high (62%). Against 46 measured levels of main-group defects in bulk crystals, placed in the middle of such stacks' channels, HSE06 gave a value for 43, and was 0.13 eV off on average (7% of the gap). That missed our marks, but beat predicting no change between like cases. Against 24 measured levels of transition metals placed likewise, HSE06 was 0.18 eV off on average (13% of the gap). That passed our check. Against 9 measured levels in insulators, which are less surely assigned, HSE06 gave a value for 7, and was 0.54 eV off on average (8% of the insulator's calculated gap), mostly too low. That missed our marks, but beat predicting no change between like cases. Against 36 measured valence offsets at insulators, HSE06 was 0.73 eV off on average (36% of their size), mostly too low. That missed our marks, but beat predicting no change between like cases. HSE06's isotropic hyperfine couplings were a median of 22% from 9 measured ones. That missed our marks, but beat predicting no change between like cases. For amorphous HfO₂ on amorphous SiO₂, the HSE06 barrier for holes from amorphous HfO₂ into amorphous SiO₂, as a mean over its interfaces, is 0.37 eV (36%) under the median of 2 laboratories' measurements."], "members": [{"member": "2 H", "note": "In HSE06's charge +4 the passivant has left the vacancy's neighbours, and bonds only to O210 and O120. That charge's energies and levels are those of the open vacancy with the passivant beside it. In HSE06's charge +3 the passivant has left the vacancy's neighbours, and bonds only to O210 and O120. That charge's energies and levels are those of the open vacancy with the passivant beside it. Bare: In HSE06's charge +2 the stack has rebonded well beyond the defect, and an atom over 5 Å away has moved by over 1 Å. Its energy and levels include that rearrangement.", "HSE06": 2.63, "HISS": 3.16, "TASK": 1.93, "r²SCAN": 1.79}, {"member": "N", "note": "In HSE06's charge +5 the passivant has left the vacancy's neighbours, and bonds only to O79 and O210. That charge's energies and levels are those of the open vacancy with the passivant beside it. In HSE06's charge +4 and +2 the passivated vacancy has moved or spread, by the test that the bare one has. Such a charge's energies and levels include that rearrangement. Bare: In HSE06's charge +2 the stack has rebonded well beyond the defect, and an atom over 5 Å away has moved by over 1 Å. Its energy and levels include that rearrangement. With the passivant: In HSE06 these atoms have left their sites in the clean stack, by up to 2.6 Å: in charge +4 and +2, N226 and O79. The energies and levels of such a charge include that rearrangement. With the passivant: In charge +5 the atoms ended in different forms in HSE06 and r²SCAN, so part of their difference is one of structure. With the passivant: In HSE06's charge +5 and +3 the stack has rebonded well beyond the defect, and an atom over 5 Å away has moved by over 1 Å. Its energy and levels include that rearrangement. ", "HSE06": 1.41, "HISS": 1.95, "TASK": 0.43, "r²SCAN": 0.53}], "agreement": {"margin": 0.05, "HISS against HSE06": {"on_each_member's_sign": {"agree": 2, "disagree": 0}, "on_each_pair's_order": {"agree": 1, "disagree": 0}, "mean_difference": 0.535, "mean_absolute_difference_as_percent_of_the_mean_size": 26.5, "mean_absolute_difference_in_changes_between_members_as_percent_of_their_mean_size": 0.8}, "TASK against HSE06": {"on_each_member's_sign": {"agree": 2, "disagree": 0}, "on_each_pair's_order": {"agree": 1, "disagree": 0}, "mean_difference": -0.84, "mean_absolute_difference_as_percent_of_the_mean_size": 41.6, "mean_absolute_difference_in_changes_between_members_as_percent_of_their_mean_size": 23.0}, "r²SCAN against HSE06": {"on_each_member's_sign": {"agree": 2, "disagree": 0}, "on_each_pair's_order": {"agree": 1, "disagree": 0}, "mean_difference": -0.86, "mean_absolute_difference_as_percent_of_the_mean_size": 42.6, "mean_absolute_difference_in_changes_between_members_as_percent_of_their_mean_size": 3.3}}}, {"quantity": "the level +3/+2 with the passivant, in eV over the valence edge of amorphous HfO₂", "methods_and_checks": ["Plane-wave PAW DFT, with waves that fade out about a cutoff of 510 eV and end at 561, the one k-point (¼, ¼, ¼) and 0.01 eV of Gaussian smearing. The meta-GGA r²SCAN and the screened hybrid HSE06 each relaxed all the atoms, at a fixed lattice. The learned potential PET-MAD proposed the forms. Each defect is in its lowest held charge, and a group such as OH is whole unless a note says otherwise. A layer's band edges are calculated apart, in the same functional on a k-mesh, and lined up by the potential at its inner atoms. They are the bulk material's, and lack a thin layer's confinement, though a monolayer's are those of the lone sheet. A crystal's have r²SCAN's shift from spin–orbit coupling, which nothing else has, and a glass's lie in the tails of its bands. Against 10 measured activation energies of H₂'s reaction with dangling bonds and of the H's loss, with zero-point terms, HSE06 was 0.35 eV off on average (16% of their size). That missed our marks, but beat predicting no change between like cases. The others' mean misses were: HISS 0.36 eV (17%), r²SCAN 0.39 eV (18%). At the Si and Ge of a channel, its barriers counted from H₂ in the gas were on average 0.33 eV too low (21%), and its energies to free an H atom 0.48 eV too high (18%). Some of the measured barriers count from H₂ dissolved in the oxide, which could move that first error by 0.1 eV (6%) either way. Those are all in Si, SiGe, SiC or SiO₂, and no other material's, passivant's or step's energy was checked. r²SCAN's anharmonic X–H stretches were on average 2.6% from 12 measured ones, some of them on free surfaces. That failed our check, as it did no better between like cases than predicting no change. Against 10 measured levels of dangling bonds at Si and SiC under SiO₂, HSE06 was 0.58 eV off on average (28% of the gap). That failed our check, as it did no better between like cases than predicting no change. On Si its +1/0 levels were on average 0.31 eV too low (28%), and its 0/−1 levels 0.13 eV too high (12%). On SiC those of a C adatom over a second-layer C, which may not be the measured centre, were 2.01 eV too high (62%). Against 46 measured levels of main-group defects in bulk crystals, placed in the middle of such stacks' channels, HSE06 gave a value for 43, and was 0.13 eV off on average (7% of the gap). That missed our marks, but beat predicting no change between like cases. Against 24 measured levels of transition metals placed likewise, HSE06 was 0.18 eV off on average (13% of the gap). That passed our check. Against 9 measured levels in insulators, which are less surely assigned, HSE06 gave a value for 7, and was 0.54 eV off on average (8% of the insulator's calculated gap), mostly too low. That missed our marks, but beat predicting no change between like cases. Against 36 measured valence offsets at insulators, HSE06 was 0.73 eV off on average (36% of their size), mostly too low. That missed our marks, but beat predicting no change between like cases. HSE06's isotropic hyperfine couplings were a median of 22% from 9 measured ones. That missed our marks, but beat predicting no change between like cases. For amorphous HfO₂ on amorphous SiO₂, the HSE06 barrier for holes from amorphous HfO₂ into amorphous SiO₂, as a mean over its interfaces, is 0.37 eV (36%) under the median of 2 laboratories' measurements."], "members": [{"member": "2 H", "note": "In HSE06 these two charges are never the lowest together. In HSE06's charge +4 the passivant has left the vacancy's neighbours, and bonds only to O210 and O120. That charge's energies and levels are those of the open vacancy with the passivant beside it. In HSE06's charge +3 the passivant has left the vacancy's neighbours, and bonds only to O210 and O120. That charge's energies and levels are those of the open vacancy with the passivant beside it. Bare: In HSE06's charge +2 the stack has rebonded well beyond the defect, and an atom over 5 Å away has moved by over 1 Å. Its energy and levels include that rearrangement.", "HISS": 1.8, "TASK": 0.44, "r²SCAN": 0.43}, {"member": "Cl", "note": "In HSE06 these two charges are never the lowest together. Bare: In HSE06's charge +2 the stack has rebonded well beyond the defect, and an atom over 5 Å away has moved by over 1 Å. Its energy and levels include that rearrangement. With the passivant: In HSE06's charge +3 the stack's own anions have bonded to each other (O79–O224), which takes two holes. A level that makes such a bond may be the stack's own, and the search reaches it beside only some defects.", "HSE06": 1.04, "HISS": 1.52, "TASK": -0.18}, {"member": "H", "note": "In HSE06 these two charges are never the lowest together. In HSE06's charge +3 the passivant has left the vacancy's neighbours, and bonds only to O79. That charge's energies and levels are those of the open vacancy with the passivant beside it. In HSE06's charge +2 the passivant has left the vacancy's neighbours, and bonds only to O210. That charge's energies and levels are those of the open vacancy with the passivant beside it. Bare: In HSE06's charge +2 the stack has rebonded well beyond the defect, and an atom over 5 Å away has moved by over 1 Å. Its energy and levels include that rearrangement. With the passivant: In r²SCAN charge +3 lies 0.83 eV lower, by its relaxation alone, once the defect has moved to a site nearby, which isn't counted here. With the passivant: In HSE06 these atoms have left their sites in the clean stack, by up to 1.8 Å: in charge −1, O191. The energies and levels of such a charge include that rearrangement.", "HSE06": 3.91, "HISS": 4.48, "TASK": 3.48, "r²SCAN": 3.17}, {"member": "N", "note": "In HSE06 these two charges are never the lowest together. In HSE06's charge +5 the passivant has left the vacancy's neighbours, and bonds only to O79 and O210. That charge's energies and levels are those of the open vacancy with the passivant beside it. In HSE06's charge +4 and +2 the passivated vacancy has moved or spread, by the test that the bare one has. Such a charge's energies and levels include that rearrangement. Bare: In HSE06's charge +2 the stack has rebonded well beyond the defect, and an atom over 5 Å away has moved by over 1 Å. Its energy and levels include that rearrangement. With the passivant: In HSE06 these atoms have left their sites in the clean stack, by up to 2.6 Å: in charge +4 and +2, N226 and O79. The energies and levels of such a charge include that rearrangement. With the passivant: In charge +5 the atoms ended in different forms in HSE06 and r²SCAN, so part of their difference is one of structure. With the passivant: In HSE06's charge +5 and +3 the stack has rebonded well beyond the defect, and an atom over 5 Å away has moved by over 1 Å. Its energy and levels include that rearrangement. ", "HSE06": 1.38, "HISS": 1.85, "TASK": 0.2, "r²SCAN": 0.42}]}, {"quantity": "the level +2/+1 with the passivant, in eV over the valence edge of amorphous HfO₂", "methods_and_checks": ["Plane-wave PAW DFT, with waves that fade out about a cutoff of 510 eV and end at 561, the one k-point (¼, ¼, ¼) and 0.01 eV of Gaussian smearing. The meta-GGA r²SCAN and the screened hybrid HSE06 each relaxed all the atoms, at a fixed lattice. The learned potential PET-MAD proposed the forms. Each defect is in its lowest held charge, and a group such as OH is whole unless a note says otherwise. A layer's band edges are calculated apart, in the same functional on a k-mesh, and lined up by the potential at its inner atoms. They are the bulk material's, and lack a thin layer's confinement, though a monolayer's are those of the lone sheet. A crystal's have r²SCAN's shift from spin–orbit coupling, which nothing else has, and a glass's lie in the tails of its bands. Against 10 measured activation energies of H₂'s reaction with dangling bonds and of the H's loss, with zero-point terms, HSE06 was 0.35 eV off on average (16% of their size). That missed our marks, but beat predicting no change between like cases. The others' mean misses were: HISS 0.36 eV (17%), r²SCAN 0.39 eV (18%). At the Si and Ge of a channel, its barriers counted from H₂ in the gas were on average 0.33 eV too low (21%), and its energies to free an H atom 0.48 eV too high (18%). Some of the measured barriers count from H₂ dissolved in the oxide, which could move that first error by 0.1 eV (6%) either way. Those are all in Si, SiGe, SiC or SiO₂, and no other material's, passivant's or step's energy was checked. r²SCAN's anharmonic X–H stretches were on average 2.6% from 12 measured ones, some of them on free surfaces. That failed our check, as it did no better between like cases than predicting no change. Against 10 measured levels of dangling bonds at Si and SiC under SiO₂, HSE06 was 0.58 eV off on average (28% of the gap). That failed our check, as it did no better between like cases than predicting no change. On Si its +1/0 levels were on average 0.31 eV too low (28%), and its 0/−1 levels 0.13 eV too high (12%). On SiC those of a C adatom over a second-layer C, which may not be the measured centre, were 2.01 eV too high (62%). Against 46 measured levels of main-group defects in bulk crystals, placed in the middle of such stacks' channels, HSE06 gave a value for 43, and was 0.13 eV off on average (7% of the gap). That missed our marks, but beat predicting no change between like cases. Against 24 measured levels of transition metals placed likewise, HSE06 was 0.18 eV off on average (13% of the gap). That passed our check. Against 9 measured levels in insulators, which are less surely assigned, HSE06 gave a value for 7, and was 0.54 eV off on average (8% of the insulator's calculated gap), mostly too low. That missed our marks, but beat predicting no change between like cases. Against 36 measured valence offsets at insulators, HSE06 was 0.73 eV off on average (36% of their size), mostly too low. That missed our marks, but beat predicting no change between like cases. HSE06's isotropic hyperfine couplings were a median of 22% from 9 measured ones. That missed our marks, but beat predicting no change between like cases. For amorphous HfO₂ on amorphous SiO₂, the HSE06 barrier for holes from amorphous HfO₂ into amorphous SiO₂, as a mean over its interfaces, is 0.37 eV (36%) under the median of 2 laboratories' measurements."], "members": [{"member": "2 H", "note": "In HSE06 these two charges are never the lowest together. In HSE06's charge +4 the passivant has left the vacancy's neighbours, and bonds only to O210 and O120. That charge's energies and levels are those of the open vacancy with the passivant beside it. In HSE06's charge +3 the passivant has left the vacancy's neighbours, and bonds only to O210 and O120. That charge's energies and levels are those of the open vacancy with the passivant beside it. Bare: In HSE06's charge +2 the stack has rebonded well beyond the defect, and an atom over 5 Å away has moved by over 1 Å. Its energy and levels include that rearrangement.", "HSE06": 4.68, "HISS": 5.36, "TASK": 4.33, "r²SCAN": 3.88}, {"member": "2 La in place of 2 Hf beside it", "note": "In HSE06 these two charges are never the lowest together. Bare: In HSE06's charge +2 the stack has rebonded well beyond the defect, and an atom over 5 Å away has moved by over 1 Å. Its energy and levels include that rearrangement. With the passivant: In HSE06 these atoms have left their sites in the clean stack, by up to 2.2 Å: in charge +2, +1 and −1, O72 and O179; in charge 0 and −2, O72. The energies and levels of such a charge include that rearrangement. With the passivant: In HSE06's charge +2 the stack's own anions have bonded to each other (O78–O97), which takes two holes. A level that makes such a bond may be the stack's own, and the search reaches it beside only some defects.", "HSE06": 1.68, "HISS": 2.3, "TASK": 0.68, "r²SCAN": 0.66}, {"member": "Cl", "note": "In HSE06 these two charges are never the lowest together. Bare: In HSE06's charge +2 the stack has rebonded well beyond the defect, and an atom over 5 Å away has moved by over 1 Å. Its energy and levels include that rearrangement. With the passivant: In HSE06's charge +3 the stack's own anions have bonded to each other (O79–O224), which takes two holes. A level that makes such a bond may be the stack's own, and the search reaches it beside only some defects.", "HSE06": 0.53, "TASK": -0.22}, {"member": "H", "note": "In HSE06 these two charges are never the lowest together. In HSE06's charge +3 the passivant has left the vacancy's neighbours, and bonds only to O79. That charge's energies and levels are those of the open vacancy with the passivant beside it. In HSE06's charge +2 the passivant has left the vacancy's neighbours, and bonds only to O210. That charge's energies and levels are those of the open vacancy with the passivant beside it. Bare: In HSE06's charge +2 the stack has rebonded well beyond the defect, and an atom over 5 Å away has moved by over 1 Å. Its energy and levels include that rearrangement. With the passivant: In r²SCAN charge +3 lies 0.83 eV lower, by its relaxation alone, once the defect has moved to a site nearby, which isn't counted here. With the passivant: In HSE06 these atoms have left their sites in the clean stack, by up to 1.8 Å: in charge −1, O191. The energies and levels of such a charge include that rearrangement.", "HSE06": 1.55, "HISS": 2.03, "TASK": 0.66, "r²SCAN": 0.68}, {"member": "N", "note": "In HSE06 these two charges are never the lowest together. In HSE06's charge +5 the passivant has left the vacancy's neighbours, and bonds only to O79 and O210. That charge's energies and levels are those of the open vacancy with the passivant beside it. In HSE06's charge +4 and +2 the passivated vacancy has moved or spread, by the test that the bare one has. Such a charge's energies and levels include that rearrangement. Bare: In HSE06's charge +2 the stack has rebonded well beyond the defect, and an atom over 5 Å away has moved by over 1 Å. Its energy and levels include that rearrangement. With the passivant: In HSE06 these atoms have left their sites in the clean stack, by up to 2.6 Å: in charge +4 and +2, N226 and O79. The energies and levels of such a charge include that rearrangement. With the passivant: In charge +5 the atoms ended in different forms in HSE06 and r²SCAN, so part of their difference is one of structure. With the passivant: In HSE06's charge +5 and +3 the stack has rebonded well beyond the defect, and an atom over 5 Å away has moved by over 1 Å. Its energy and levels include that rearrangement. ", "HSE06": 1.37, "HISS": 1.88, "TASK": 0.74, "r²SCAN": 0.62}]}, {"quantity": "the level +2/0 with the passivant, in eV over the valence edge of amorphous HfO₂", "methods_and_checks": ["Plane-wave PAW DFT, with waves that fade out about a cutoff of 510 eV and end at 561, the one k-point (¼, ¼, ¼) and 0.01 eV of Gaussian smearing. The meta-GGA r²SCAN and the screened hybrid HSE06 each relaxed all the atoms, at a fixed lattice. The learned potential PET-MAD proposed the forms. Each defect is in its lowest held charge, and a group such as OH is whole unless a note says otherwise. A layer's band edges are calculated apart, in the same functional on a k-mesh, and lined up by the potential at its inner atoms. They are the bulk material's, and lack a thin layer's confinement, though a monolayer's are those of the lone sheet. A crystal's have r²SCAN's shift from spin–orbit coupling, which nothing else has, and a glass's lie in the tails of its bands. Against 10 measured activation energies of H₂'s reaction with dangling bonds and of the H's loss, with zero-point terms, HSE06 was 0.35 eV off on average (16% of their size). That missed our marks, but beat predicting no change between like cases. The others' mean misses were: HISS 0.36 eV (17%), r²SCAN 0.39 eV (18%). At the Si and Ge of a channel, its barriers counted from H₂ in the gas were on average 0.33 eV too low (21%), and its energies to free an H atom 0.48 eV too high (18%). Some of the measured barriers count from H₂ dissolved in the oxide, which could move that first error by 0.1 eV (6%) either way. Those are all in Si, SiGe, SiC or SiO₂, and no other material's, passivant's or step's energy was checked. r²SCAN's anharmonic X–H stretches were on average 2.6% from 12 measured ones, some of them on free surfaces. That failed our check, as it did no better between like cases than predicting no change. Against 10 measured levels of dangling bonds at Si and SiC under SiO₂, HSE06 was 0.58 eV off on average (28% of the gap). That failed our check, as it did no better between like cases than predicting no change. On Si its +1/0 levels were on average 0.31 eV too low (28%), and its 0/−1 levels 0.13 eV too high (12%). On SiC those of a C adatom over a second-layer C, which may not be the measured centre, were 2.01 eV too high (62%). Against 46 measured levels of main-group defects in bulk crystals, placed in the middle of such stacks' channels, HSE06 gave a value for 43, and was 0.13 eV off on average (7% of the gap). That missed our marks, but beat predicting no change between like cases. Against 24 measured levels of transition metals placed likewise, HSE06 was 0.18 eV off on average (13% of the gap). That passed our check. Against 9 measured levels in insulators, which are less surely assigned, HSE06 gave a value for 7, and was 0.54 eV off on average (8% of the insulator's calculated gap), mostly too low. That missed our marks, but beat predicting no change between like cases. Against 36 measured valence offsets at insulators, HSE06 was 0.73 eV off on average (36% of their size), mostly too low. That missed our marks, but beat predicting no change between like cases. HSE06's isotropic hyperfine couplings were a median of 22% from 9 measured ones. That missed our marks, but beat predicting no change between like cases. For amorphous HfO₂ on amorphous SiO₂, the HSE06 barrier for holes from amorphous HfO₂ into amorphous SiO₂, as a mean over its interfaces, is 0.37 eV (36%) under the median of 2 laboratories' measurements."], "members": [{"member": "2 H", "note": "In HSE06's charge +4 the passivant has left the vacancy's neighbours, and bonds only to O210 and O120. That charge's energies and levels are those of the open vacancy with the passivant beside it. In HSE06's charge +3 the passivant has left the vacancy's neighbours, and bonds only to O210 and O120. That charge's energies and levels are those of the open vacancy with the passivant beside it. Bare: In HSE06's charge +2 the stack has rebonded well beyond the defect, and an atom over 5 Å away has moved by over 1 Å. Its energy and levels include that rearrangement.", "HSE06": 3.7, "HISS": 4.34, "TASK": 3.01, "r²SCAN": 2.88}, {"member": "2 La in place of 2 Hf beside it", "note": "Bare: In HSE06's charge +2 the stack has rebonded well beyond the defect, and an atom over 5 Å away has moved by over 1 Å. Its energy and levels include that rearrangement. With the passivant: In HSE06 these atoms have left their sites in the clean stack, by up to 2.2 Å: in charge +2, +1 and −1, O72 and O179; in charge 0 and −2, O72. The energies and levels of such a charge include that rearrangement. With the passivant: In HSE06's charge +2 the stack's own anions have bonded to each other (O78–O97), which takes two holes. A level that makes such a bond may be the stack's own, and the search reaches it beside only some defects.", "HSE06": 1.29, "HISS": 1.77, "TASK": 0.49, "r²SCAN": 0.49}], "agreement": {"margin": 0.05, "HISS against HSE06": {"on_each_member's_sign": {"agree": 2, "disagree": 0}, "on_each_pair's_order": {"agree": 1, "disagree": 0}, "mean_difference": 0.56, "mean_absolute_difference_as_percent_of_the_mean_size": 22.4, "mean_absolute_difference_in_changes_between_members_as_percent_of_their_mean_size": 6.6}, "TASK against HSE06": {"on_each_member's_sign": {"agree": 2, "disagree": 0}, "on_each_pair's_order": {"agree": 1, "disagree": 0}, "mean_difference": -0.745, "mean_absolute_difference_as_percent_of_the_mean_size": 29.9, "mean_absolute_difference_in_changes_between_members_as_percent_of_their_mean_size": 4.6}, "r²SCAN against HSE06": {"on_each_member's_sign": {"agree": 2, "disagree": 0}, "on_each_pair's_order": {"agree": 1, "disagree": 0}, "mean_difference": -0.81, "mean_absolute_difference_as_percent_of_the_mean_size": 32.5, "mean_absolute_difference_in_changes_between_members_as_percent_of_their_mean_size": 0.8}}}, {"quantity": "the level +1/0 with the passivant, in eV over the valence edge of amorphous HfO₂", "methods_and_checks": ["Plane-wave PAW DFT, with waves that fade out about a cutoff of 510 eV and end at 561, the one k-point (¼, ¼, ¼) and 0.01 eV of Gaussian smearing. The meta-GGA r²SCAN and the screened hybrid HSE06 each relaxed all the atoms, at a fixed lattice. The learned potential PET-MAD proposed the forms. Each defect is in its lowest held charge, and a group such as OH is whole unless a note says otherwise. A layer's band edges are calculated apart, in the same functional on a k-mesh, and lined up by the potential at its inner atoms. They are the bulk material's, and lack a thin layer's confinement, though a monolayer's are those of the lone sheet. A crystal's have r²SCAN's shift from spin–orbit coupling, which nothing else has, and a glass's lie in the tails of its bands. Against 10 measured activation energies of H₂'s reaction with dangling bonds and of the H's loss, with zero-point terms, HSE06 was 0.35 eV off on average (16% of their size). That missed our marks, but beat predicting no change between like cases. The others' mean misses were: HISS 0.36 eV (17%), r²SCAN 0.39 eV (18%). At the Si and Ge of a channel, its barriers counted from H₂ in the gas were on average 0.33 eV too low (21%), and its energies to free an H atom 0.48 eV too high (18%). Some of the measured barriers count from H₂ dissolved in the oxide, which could move that first error by 0.1 eV (6%) either way. Those are all in Si, SiGe, SiC or SiO₂, and no other material's, passivant's or step's energy was checked. r²SCAN's anharmonic X–H stretches were on average 2.6% from 12 measured ones, some of them on free surfaces. That failed our check, as it did no better between like cases than predicting no change. Against 10 measured levels of dangling bonds at Si and SiC under SiO₂, HSE06 was 0.58 eV off on average (28% of the gap). That failed our check, as it did no better between like cases than predicting no change. On Si its +1/0 levels were on average 0.31 eV too low (28%), and its 0/−1 levels 0.13 eV too high (12%). On SiC those of a C adatom over a second-layer C, which may not be the measured centre, were 2.01 eV too high (62%). Against 46 measured levels of main-group defects in bulk crystals, placed in the middle of such stacks' channels, HSE06 gave a value for 43, and was 0.13 eV off on average (7% of the gap). That missed our marks, but beat predicting no change between like cases. Against 24 measured levels of transition metals placed likewise, HSE06 was 0.18 eV off on average (13% of the gap). That passed our check. Against 9 measured levels in insulators, which are less surely assigned, HSE06 gave a value for 7, and was 0.54 eV off on average (8% of the insulator's calculated gap), mostly too low. That missed our marks, but beat predicting no change between like cases. Against 36 measured valence offsets at insulators, HSE06 was 0.73 eV off on average (36% of their size), mostly too low. That missed our marks, but beat predicting no change between like cases. HSE06's isotropic hyperfine couplings were a median of 22% from 9 measured ones. That missed our marks, but beat predicting no change between like cases. For amorphous HfO₂ on amorphous SiO₂, the HSE06 barrier for holes from amorphous HfO₂ into amorphous SiO₂, as a mean over its interfaces, is 0.37 eV (36%) under the median of 2 laboratories' measurements."], "members": [{"member": "2 H", "note": "In HSE06 these two charges are never the lowest together. In HSE06's charge +4 the passivant has left the vacancy's neighbours, and bonds only to O210 and O120. That charge's energies and levels are those of the open vacancy with the passivant beside it. In HSE06's charge +3 the passivant has left the vacancy's neighbours, and bonds only to O210 and O120. That charge's energies and levels are those of the open vacancy with the passivant beside it. Bare: In HSE06's charge +2 the stack has rebonded well beyond the defect, and an atom over 5 Å away has moved by over 1 Å. Its energy and levels include that rearrangement.", "HSE06": 2.72, "HISS": 3.32, "TASK": 1.69, "r²SCAN": 1.88}, {"member": "2 La in place of 2 Hf beside it", "note": "In HSE06 these two charges are never the lowest together. Bare: In HSE06's charge +2 the stack has rebonded well beyond the defect, and an atom over 5 Å away has moved by over 1 Å. Its energy and levels include that rearrangement. With the passivant: In HSE06 these atoms have left their sites in the clean stack, by up to 2.2 Å: in charge +2, +1 and −1, O72 and O179; in charge 0 and −2, O72. The energies and levels of such a charge include that rearrangement. With the passivant: In HSE06's charge +2 the stack's own anions have bonded to each other (O78–O97), which takes two holes. A level that makes such a bond may be the stack's own, and the search reaches it beside only some defects.", "HSE06": 0.9, "HISS": 1.25, "TASK": 0.29, "r²SCAN": 0.31}, {"member": "Cl", "note": "Bare: In HSE06's charge +2 the stack has rebonded well beyond the defect, and an atom over 5 Å away has moved by over 1 Å. Its energy and levels include that rearrangement. With the passivant: In HSE06's charge +3 the stack's own anions have bonded to each other (O79–O224), which takes two holes. A level that makes such a bond may be the stack's own, and the search reaches it beside only some defects.", "HSE06": 4.49, "HISS": 5.14, "TASK": 4.07, "r²SCAN": 3.68}, {"member": "F", "note": "In HSE06 these two charges are never the lowest together. Bare: In HSE06's charge +2 the stack has rebonded well beyond the defect, and an atom over 5 Å away has moved by over 1 Å. Its energy and levels include that rearrangement. With the passivant: In HSE06 these atoms have left their sites in the clean stack, by up to 1.8 Å: in charge −1, O191. The energies and levels of such a charge include that rearrangement.", "HSE06": 4.85, "HISS": 5.52, "TASK": 4.38, "r²SCAN": 4.03}, {"member": "H", "note": "In HSE06 these two charges are never the lowest together. In HSE06's charge +3 the passivant has left the vacancy's neighbours, and bonds only to O79. That charge's energies and levels are those of the open vacancy with the passivant beside it. In HSE06's charge +2 the passivant has left the vacancy's neighbours, and bonds only to O210. That charge's energies and levels are those of the open vacancy with the passivant beside it. Bare: In HSE06's charge +2 the stack has rebonded well beyond the defect, and an atom over 5 Å away has moved by over 1 Å. Its energy and levels include that rearrangement. With the passivant: In r²SCAN charge +3 lies 0.83 eV lower, by its relaxation alone, once the defect has moved to a site nearby, which isn't counted here. With the passivant: In HSE06 these atoms have left their sites in the clean stack, by up to 1.8 Å: in charge −1, O191. The energies and levels of such a charge include that rearrangement.", "HSE06": 5.1, "HISS": 5.8, "TASK": 4.29, "r²SCAN": 4.25}, {"member": "N", "note": "In HSE06's charge +5 the passivant has left the vacancy's neighbours, and bonds only to O79 and O210. That charge's energies and levels are those of the open vacancy with the passivant beside it. In HSE06's charge +4 and +2 the passivated vacancy has moved or spread, by the test that the bare one has. Such a charge's energies and levels include that rearrangement. Bare: In HSE06's charge +2 the stack has rebonded well beyond the defect, and an atom over 5 Å away has moved by over 1 Å. Its energy and levels include that rearrangement. With the passivant: In HSE06 these atoms have left their sites in the clean stack, by up to 2.6 Å: in charge +4 and +2, N226 and O79. The energies and levels of such a charge include that rearrangement. With the passivant: In charge +5 the atoms ended in different forms in HSE06 and r²SCAN, so part of their difference is one of structure. With the passivant: In HSE06's charge +5 and +3 the stack has rebonded well beyond the defect, and an atom over 5 Å away has moved by over 1 Å. Its energy and levels include that rearrangement. ", "HSE06": 2.22, "HISS": 2.64, "TASK": 1.34, "r²SCAN": 1.29}], "agreement": {"margin": 0.05, "HISS against HSE06": {"on_each_member's_sign": {"agree": 6, "disagree": 0}, "on_each_pair's_order": {"agree": 15, "disagree": 0}, "mean_difference": 0.565, "mean_absolute_difference_as_percent_of_the_mean_size": 16.7, "mean_absolute_difference_in_changes_between_members_as_percent_of_their_mean_size": 8.3}, "TASK against HSE06": {"on_each_member's_sign": {"agree": 6, "disagree": 0}, "on_each_pair's_order": {"agree": 14, "disagree": 1}, "mean_difference": -0.703, "mean_absolute_difference_as_percent_of_the_mean_size": 20.8, "mean_absolute_difference_in_changes_between_members_as_percent_of_their_mean_size": 14.6}, "r²SCAN against HSE06": {"on_each_member's_sign": {"agree": 6, "disagree": 0}, "on_each_pair's_order": {"agree": 15, "disagree": 0}, "mean_difference": -0.807, "mean_absolute_difference_as_percent_of_the_mean_size": 23.9, "mean_absolute_difference_in_changes_between_members_as_percent_of_their_mean_size": 6.0}}}, {"quantity": "the level 0/−1 with the passivant, in eV over the valence edge of amorphous HfO₂", "methods_and_checks": ["Plane-wave PAW DFT, with waves that fade out about a cutoff of 510 eV and end at 561, the one k-point (¼, ¼, ¼) and 0.01 eV of Gaussian smearing. The meta-GGA r²SCAN and the screened hybrid HSE06 each relaxed all the atoms, at a fixed lattice. The learned potential PET-MAD proposed the forms. Each defect is in its lowest held charge, and a group such as OH is whole unless a note says otherwise. A layer's band edges are calculated apart, in the same functional on a k-mesh, and lined up by the potential at its inner atoms. They are the bulk material's, and lack a thin layer's confinement, though a monolayer's are those of the lone sheet. A crystal's have r²SCAN's shift from spin–orbit coupling, which nothing else has, and a glass's lie in the tails of its bands. Against 10 measured activation energies of H₂'s reaction with dangling bonds and of the H's loss, with zero-point terms, HSE06 was 0.35 eV off on average (16% of their size). That missed our marks, but beat predicting no change between like cases. The others' mean misses were: HISS 0.36 eV (17%), r²SCAN 0.39 eV (18%). At the Si and Ge of a channel, its barriers counted from H₂ in the gas were on average 0.33 eV too low (21%), and its energies to free an H atom 0.48 eV too high (18%). Some of the measured barriers count from H₂ dissolved in the oxide, which could move that first error by 0.1 eV (6%) either way. Those are all in Si, SiGe, SiC or SiO₂, and no other material's, passivant's or step's energy was checked. r²SCAN's anharmonic X–H stretches were on average 2.6% from 12 measured ones, some of them on free surfaces. That failed our check, as it did no better between like cases than predicting no change. Against 10 measured levels of dangling bonds at Si and SiC under SiO₂, HSE06 was 0.58 eV off on average (28% of the gap). That failed our check, as it did no better between like cases than predicting no change. On Si its +1/0 levels were on average 0.31 eV too low (28%), and its 0/−1 levels 0.13 eV too high (12%). On SiC those of a C adatom over a second-layer C, which may not be the measured centre, were 2.01 eV too high (62%). Against 46 measured levels of main-group defects in bulk crystals, placed in the middle of such stacks' channels, HSE06 gave a value for 43, and was 0.13 eV off on average (7% of the gap). That missed our marks, but beat predicting no change between like cases. Against 24 measured levels of transition metals placed likewise, HSE06 was 0.18 eV off on average (13% of the gap). That passed our check. Against 9 measured levels in insulators, which are less surely assigned, HSE06 gave a value for 7, and was 0.54 eV off on average (8% of the insulator's calculated gap), mostly too low. That missed our marks, but beat predicting no change between like cases. Against 36 measured valence offsets at insulators, HSE06 was 0.73 eV off on average (36% of their size), mostly too low. That missed our marks, but beat predicting no change between like cases. HSE06's isotropic hyperfine couplings were a median of 22% from 9 measured ones. That missed our marks, but beat predicting no change between like cases. For amorphous HfO₂ on amorphous SiO₂, the HSE06 barrier for holes from amorphous HfO₂ into amorphous SiO₂, as a mean over its interfaces, is 0.37 eV (36%) under the median of 2 laboratories' measurements."], "members": [{"member": "2 H", "note": "In HSE06 these two charges are never the lowest together. In HSE06's charge +4 the passivant has left the vacancy's neighbours, and bonds only to O210 and O120. That charge's energies and levels are those of the open vacancy with the passivant beside it. In HSE06's charge +3 the passivant has left the vacancy's neighbours, and bonds only to O210 and O120. That charge's energies and levels are those of the open vacancy with the passivant beside it. Bare: In HSE06's charge +2 the stack has rebonded well beyond the defect, and an atom over 5 Å away has moved by over 1 Å. Its energy and levels include that rearrangement.", "HSE06": 5.08, "HISS": 5.79, "TASK": 4.63, "r²SCAN": 4.29}, {"member": "2 La in place of 2 Hf beside it", "note": "Bare: In HSE06's charge +2 the stack has rebonded well beyond the defect, and an atom over 5 Å away has moved by over 1 Å. Its energy and levels include that rearrangement. With the passivant: In HSE06 these atoms have left their sites in the clean stack, by up to 2.2 Å: in charge +2, +1 and −1, O72 and O179; in charge 0 and −2, O72. The energies and levels of such a charge include that rearrangement. With the passivant: In HSE06's charge +2 the stack's own anions have bonded to each other (O78–O97), which takes two holes. A level that makes such a bond may be the stack's own, and the search reaches it beside only some defects.", "HSE06": 4.92, "HISS": 5.62, "TASK": 4.4, "r²SCAN": 4.09}, {"member": "Cl", "note": "Bare: In HSE06's charge +2 the stack has rebonded well beyond the defect, and an atom over 5 Å away has moved by over 1 Å. Its energy and levels include that rearrangement. With the passivant: In HSE06's charge +3 the stack's own anions have bonded to each other (O79–O224), which takes two holes. A level that makes such a bond may be the stack's own, and the search reaches it beside only some defects.", "HSE06": 4.82, "HISS": 5.59, "TASK": 4.42, "r²SCAN": 4.06}, {"member": "F", "note": "In HSE06 these two charges are never the lowest together. Bare: In HSE06's charge +2 the stack has rebonded well beyond the defect, and an atom over 5 Å away has moved by over 1 Å. Its energy and levels include that rearrangement. With the passivant: In HSE06 these atoms have left their sites in the clean stack, by up to 1.8 Å: in charge −1, O191. The energies and levels of such a charge include that rearrangement.", "HSE06": 4.72, "HISS": 5.43, "TASK": 4.9, "r²SCAN": 3.93}, {"member": "H", "note": "In HSE06 these two charges are never the lowest together. In HSE06's charge +3 the passivant has left the vacancy's neighbours, and bonds only to O79. That charge's energies and levels are those of the open vacancy with the passivant beside it. In HSE06's charge +2 the passivant has left the vacancy's neighbours, and bonds only to O210. That charge's energies and levels are those of the open vacancy with the passivant beside it. Bare: In HSE06's charge +2 the stack has rebonded well beyond the defect, and an atom over 5 Å away has moved by over 1 Å. Its energy and levels include that rearrangement. With the passivant: In r²SCAN charge +3 lies 0.83 eV lower, by its relaxation alone, once the defect has moved to a site nearby, which isn't counted here. With the passivant: In HSE06 these atoms have left their sites in the clean stack, by up to 1.8 Å: in charge −1, O191. The energies and levels of such a charge include that rearrangement.", "HSE06": 4.34, "HISS": 5.06, "TASK": 4.46, "r²SCAN": 3.57}, {"member": "N", "note": "In HSE06's charge +5 the passivant has left the vacancy's neighbours, and bonds only to O79 and O210. That charge's energies and levels are those of the open vacancy with the passivant beside it. In HSE06's charge +4 and +2 the passivated vacancy has moved or spread, by the test that the bare one has. Such a charge's energies and levels include that rearrangement. Bare: In HSE06's charge +2 the stack has rebonded well beyond the defect, and an atom over 5 Å away has moved by over 1 Å. Its energy and levels include that rearrangement. With the passivant: In HSE06 these atoms have left their sites in the clean stack, by up to 2.6 Å: in charge +4 and +2, N226 and O79. The energies and levels of such a charge include that rearrangement. With the passivant: In charge +5 the atoms ended in different forms in HSE06 and r²SCAN, so part of their difference is one of structure. With the passivant: In HSE06's charge +5 and +3 the stack has rebonded well beyond the defect, and an atom over 5 Å away has moved by over 1 Å. Its energy and levels include that rearrangement. ", "HSE06": 2.26, "HISS": 2.94, "TASK": 1.55, "r²SCAN": 1.54}], "agreement": {"margin": 0.05, "HISS against HSE06": {"on_each_member's_sign": {"agree": 6, "disagree": 0}, "on_each_pair's_order": {"agree": 14, "disagree": 0, "too_close_to_tell": 1}, "mean_difference": 0.715, "mean_absolute_difference_as_percent_of_the_mean_size": 16.4, "mean_absolute_difference_in_changes_between_members_as_percent_of_their_mean_size": 3.2}, "TASK against HSE06": {"on_each_member's_sign": {"agree": 6, "disagree": 0}, "on_each_pair's_order": {"agree": 9, "disagree": 4, "too_close_to_tell": 2}, "mean_difference": -0.297, "mean_absolute_difference_as_percent_of_the_mean_size": 9.1, "mean_absolute_difference_in_changes_between_members_as_percent_of_their_mean_size": 40.3}, "r²SCAN against HSE06": {"on_each_member's_sign": {"agree": 6, "disagree": 0}, "on_each_pair's_order": {"agree": 14, "disagree": 0, "too_close_to_tell": 1}, "mean_difference": -0.777, "mean_absolute_difference_as_percent_of_the_mean_size": 17.8, "mean_absolute_difference_in_changes_between_members_as_percent_of_their_mean_size": 4.1}}}, {"quantity": "the level −1/−2 with the passivant, in eV over the valence edge of amorphous HfO₂", "methods_and_checks": ["Plane-wave PAW DFT, with waves that fade out about a cutoff of 510 eV and end at 561, the one k-point (¼, ¼, ¼) and 0.01 eV of Gaussian smearing. The meta-GGA r²SCAN and the screened hybrid HSE06 each relaxed all the atoms, at a fixed lattice. The learned potential PET-MAD proposed the forms. Each defect is in its lowest held charge, and a group such as OH is whole unless a note says otherwise. A layer's band edges are calculated apart, in the same functional on a k-mesh, and lined up by the potential at its inner atoms. They are the bulk material's, and lack a thin layer's confinement, though a monolayer's are those of the lone sheet. A crystal's have r²SCAN's shift from spin–orbit coupling, which nothing else has, and a glass's lie in the tails of its bands. Against 10 measured activation energies of H₂'s reaction with dangling bonds and of the H's loss, with zero-point terms, HSE06 was 0.35 eV off on average (16% of their size). That missed our marks, but beat predicting no change between like cases. The others' mean misses were: HISS 0.36 eV (17%), r²SCAN 0.39 eV (18%). At the Si and Ge of a channel, its barriers counted from H₂ in the gas were on average 0.33 eV too low (21%), and its energies to free an H atom 0.48 eV too high (18%). Some of the measured barriers count from H₂ dissolved in the oxide, which could move that first error by 0.1 eV (6%) either way. Those are all in Si, SiGe, SiC or SiO₂, and no other material's, passivant's or step's energy was checked. r²SCAN's anharmonic X–H stretches were on average 2.6% from 12 measured ones, some of them on free surfaces. That failed our check, as it did no better between like cases than predicting no change. Against 10 measured levels of dangling bonds at Si and SiC under SiO₂, HSE06 was 0.58 eV off on average (28% of the gap). That failed our check, as it did no better between like cases than predicting no change. On Si its +1/0 levels were on average 0.31 eV too low (28%), and its 0/−1 levels 0.13 eV too high (12%). On SiC those of a C adatom over a second-layer C, which may not be the measured centre, were 2.01 eV too high (62%). Against 46 measured levels of main-group defects in bulk crystals, placed in the middle of such stacks' channels, HSE06 gave a value for 43, and was 0.13 eV off on average (7% of the gap). That missed our marks, but beat predicting no change between like cases. Against 24 measured levels of transition metals placed likewise, HSE06 was 0.18 eV off on average (13% of the gap). That passed our check. Against 9 measured levels in insulators, which are less surely assigned, HSE06 gave a value for 7, and was 0.54 eV off on average (8% of the insulator's calculated gap), mostly too low. That missed our marks, but beat predicting no change between like cases. Against 36 measured valence offsets at insulators, HSE06 was 0.73 eV off on average (36% of their size), mostly too low. That missed our marks, but beat predicting no change between like cases. HSE06's isotropic hyperfine couplings were a median of 22% from 9 measured ones. That missed our marks, but beat predicting no change between like cases. For amorphous HfO₂ on amorphous SiO₂, the HSE06 barrier for holes from amorphous HfO₂ into amorphous SiO₂, as a mean over its interfaces, is 0.37 eV (36%) under the median of 2 laboratories' measurements."], "members": [{"member": "2 H", "note": "In HSE06 these two charges are never the lowest together. In HSE06's charge +4 the passivant has left the vacancy's neighbours, and bonds only to O210 and O120. That charge's energies and levels are those of the open vacancy with the passivant beside it. In HSE06's charge +3 the passivant has left the vacancy's neighbours, and bonds only to O210 and O120. That charge's energies and levels are those of the open vacancy with the passivant beside it. Bare: In HSE06's charge +2 the stack has rebonded well beyond the defect, and an atom over 5 Å away has moved by over 1 Å. Its energy and levels include that rearrangement.", "HSE06": 4.63, "HISS": 5.31, "TASK": 4.31, "r²SCAN": 3.85}, {"member": "2 La in place of 2 Hf beside it", "note": "Bare: In HSE06's charge +2 the stack has rebonded well beyond the defect, and an atom over 5 Å away has moved by over 1 Å. Its energy and levels include that rearrangement. With the passivant: In HSE06 these atoms have left their sites in the clean stack, by up to 2.2 Å: in charge +2, +1 and −1, O72 and O179; in charge 0 and −2, O72. The energies and levels of such a charge include that rearrangement. With the passivant: In HSE06's charge +2 the stack's own anions have bonded to each other (O78–O97), which takes two holes. A level that makes such a bond may be the stack's own, and the search reaches it beside only some defects.", "HSE06": 5.34, "HISS": 6.08, "TASK": 5.27, "r²SCAN": 4.56}, {"member": "Cl", "note": "In HSE06 these two charges are never the lowest together. Bare: In HSE06's charge +2 the stack has rebonded well beyond the defect, and an atom over 5 Å away has moved by over 1 Å. Its energy and levels include that rearrangement. With the passivant: In HSE06's charge +3 the stack's own anions have bonded to each other (O79–O224), which takes two holes. A level that makes such a bond may be the stack's own, and the search reaches it beside only some defects.", "HSE06": 5.08, "HISS": 5.86, "TASK": 4.37, "r²SCAN": 4.16}], "agreement": {"margin": 0.05, "HISS against HSE06": {"on_each_member's_sign": {"agree": 3, "disagree": 0}, "on_each_pair's_order": {"agree": 3, "disagree": 0}, "mean_difference": 0.733, "mean_absolute_difference_as_percent_of_the_mean_size": 14.6, "mean_absolute_difference_in_changes_between_members_as_percent_of_their_mean_size": 14.1}, "TASK against HSE06": {"on_each_member's_sign": {"agree": 3, "disagree": 0}, "on_each_pair's_order": {"agree": 3, "disagree": 0}, "mean_difference": -0.367, "mean_absolute_difference_as_percent_of_the_mean_size": 7.3, "mean_absolute_difference_in_changes_between_members_as_percent_of_their_mean_size": 90.1}, "r²SCAN against HSE06": {"on_each_member's_sign": {"agree": 3, "disagree": 0}, "on_each_pair's_order": {"agree": 3, "disagree": 0}, "mean_difference": -0.827, "mean_absolute_difference_as_percent_of_the_mean_size": 16.5, "mean_absolute_difference_in_changes_between_members_as_percent_of_their_mean_size": 19.7}}}, {"quantity": "the level +3/+1 with the passivant, in eV over the valence edge of amorphous HfO₂", "methods_and_checks": ["Plane-wave PAW DFT, with waves that fade out about a cutoff of 510 eV and end at 561, the one k-point (¼, ¼, ¼) and 0.01 eV of Gaussian smearing. The meta-GGA r²SCAN and the screened hybrid HSE06 each relaxed all the atoms, at a fixed lattice. The learned potential PET-MAD proposed the forms. Each defect is in its lowest held charge, and a group such as OH is whole unless a note says otherwise. A layer's band edges are calculated apart, in the same functional on a k-mesh, and lined up by the potential at its inner atoms. They are the bulk material's, and lack a thin layer's confinement, though a monolayer's are those of the lone sheet. A crystal's have r²SCAN's shift from spin–orbit coupling, which nothing else has, and a glass's lie in the tails of its bands. Against 10 measured activation energies of H₂'s reaction with dangling bonds and of the H's loss, with zero-point terms, HSE06 was 0.35 eV off on average (16% of their size). That missed our marks, but beat predicting no change between like cases. The others' mean misses were: HISS 0.36 eV (17%), r²SCAN 0.39 eV (18%). At the Si and Ge of a channel, its barriers counted from H₂ in the gas were on average 0.33 eV too low (21%), and its energies to free an H atom 0.48 eV too high (18%). Some of the measured barriers count from H₂ dissolved in the oxide, which could move that first error by 0.1 eV (6%) either way. Those are all in Si, SiGe, SiC or SiO₂, and no other material's, passivant's or step's energy was checked. r²SCAN's anharmonic X–H stretches were on average 2.6% from 12 measured ones, some of them on free surfaces. That failed our check, as it did no better between like cases than predicting no change. Against 10 measured levels of dangling bonds at Si and SiC under SiO₂, HSE06 was 0.58 eV off on average (28% of the gap). That failed our check, as it did no better between like cases than predicting no change. On Si its +1/0 levels were on average 0.31 eV too low (28%), and its 0/−1 levels 0.13 eV too high (12%). On SiC those of a C adatom over a second-layer C, which may not be the measured centre, were 2.01 eV too high (62%). Against 46 measured levels of main-group defects in bulk crystals, placed in the middle of such stacks' channels, HSE06 gave a value for 43, and was 0.13 eV off on average (7% of the gap). That missed our marks, but beat predicting no change between like cases. Against 24 measured levels of transition metals placed likewise, HSE06 was 0.18 eV off on average (13% of the gap). That passed our check. Against 9 measured levels in insulators, which are less surely assigned, HSE06 gave a value for 7, and was 0.54 eV off on average (8% of the insulator's calculated gap), mostly too low. That missed our marks, but beat predicting no change between like cases. Against 36 measured valence offsets at insulators, HSE06 was 0.73 eV off on average (36% of their size), mostly too low. That missed our marks, but beat predicting no change between like cases. HSE06's isotropic hyperfine couplings were a median of 22% from 9 measured ones. That missed our marks, but beat predicting no change between like cases. For amorphous HfO₂ on amorphous SiO₂, the HSE06 barrier for holes from amorphous HfO₂ into amorphous SiO₂, as a mean over its interfaces, is 0.37 eV (36%) under the median of 2 laboratories' measurements."], "members": [{"member": "Cl", "note": "Bare: In HSE06's charge +2 the stack has rebonded well beyond the defect, and an atom over 5 Å away has moved by over 1 Å. Its energy and levels include that rearrangement. With the passivant: In HSE06's charge +3 the stack's own anions have bonded to each other (O79–O224), which takes two holes. A level that makes such a bond may be the stack's own, and the search reaches it beside only some defects.", "HSE06": 0.78, "HISS": 1.23, "TASK": -0.2, "r²SCAN": 0.0}, {"member": "H", "note": "In HSE06's charge +3 the passivant has left the vacancy's neighbours, and bonds only to O79. That charge's energies and levels are those of the open vacancy with the passivant beside it. In HSE06's charge +2 the passivant has left the vacancy's neighbours, and bonds only to O210. That charge's energies and levels are those of the open vacancy with the passivant beside it. Bare: In HSE06's charge +2 the stack has rebonded well beyond the defect, and an atom over 5 Å away has moved by over 1 Å. Its energy and levels include that rearrangement. With the passivant: In r²SCAN charge +3 lies 0.83 eV lower, by its relaxation alone, once the defect has moved to a site nearby, which isn't counted here. With the passivant: In HSE06 these atoms have left their sites in the clean stack, by up to 1.8 Å: in charge −1, O191. The energies and levels of such a charge include that rearrangement.", "HSE06": 2.73, "HISS": 3.26, "TASK": 2.07, "r²SCAN": 1.92}], "agreement": {"margin": 0.05, "HISS against HSE06": {"on_each_member's_sign": {"agree": 2, "disagree": 0}, "on_each_pair's_order": {"agree": 1, "disagree": 0}, "mean_difference": 0.49, "mean_absolute_difference_as_percent_of_the_mean_size": 27.9, "mean_absolute_difference_in_changes_between_members_as_percent_of_their_mean_size": 4.1}, "TASK against HSE06": {"on_each_member's_sign": {"agree": 1, "disagree": 1}, "on_each_pair's_order": {"agree": 1, "disagree": 0}, "mean_difference": -0.82, "mean_absolute_difference_as_percent_of_the_mean_size": 46.7, "mean_absolute_difference_in_changes_between_members_as_percent_of_their_mean_size": 16.4}, "r²SCAN against HSE06": {"on_each_member's_sign": {"agree": 1, "disagree": 0, "too_close_to_tell": 1}, "on_each_pair's_order": {"agree": 1, "disagree": 0}, "mean_difference": -0.795, "mean_absolute_difference_as_percent_of_the_mean_size": 45.3, "mean_absolute_difference_in_changes_between_members_as_percent_of_their_mean_size": 1.5}}}, {"quantity": "the level +1/−1 with the passivant, in eV over the valence edge of amorphous HfO₂", "methods_and_checks": ["Plane-wave PAW DFT, with waves that fade out about a cutoff of 510 eV and end at 561, the one k-point (¼, ¼, ¼) and 0.01 eV of Gaussian smearing. The meta-GGA r²SCAN and the screened hybrid HSE06 each relaxed all the atoms, at a fixed lattice. The learned potential PET-MAD proposed the forms. Each defect is in its lowest held charge, and a group such as OH is whole unless a note says otherwise. A layer's band edges are calculated apart, in the same functional on a k-mesh, and lined up by the potential at its inner atoms. They are the bulk material's, and lack a thin layer's confinement, though a monolayer's are those of the lone sheet. A crystal's have r²SCAN's shift from spin–orbit coupling, which nothing else has, and a glass's lie in the tails of its bands. Against 10 measured activation energies of H₂'s reaction with dangling bonds and of the H's loss, with zero-point terms, HSE06 was 0.35 eV off on average (16% of their size). That missed our marks, but beat predicting no change between like cases. The others' mean misses were: HISS 0.36 eV (17%), r²SCAN 0.39 eV (18%). At the Si and Ge of a channel, its barriers counted from H₂ in the gas were on average 0.33 eV too low (21%), and its energies to free an H atom 0.48 eV too high (18%). Some of the measured barriers count from H₂ dissolved in the oxide, which could move that first error by 0.1 eV (6%) either way. Those are all in Si, SiGe, SiC or SiO₂, and no other material's, passivant's or step's energy was checked. r²SCAN's anharmonic X–H stretches were on average 2.6% from 12 measured ones, some of them on free surfaces. That failed our check, as it did no better between like cases than predicting no change. Against 10 measured levels of dangling bonds at Si and SiC under SiO₂, HSE06 was 0.58 eV off on average (28% of the gap). That failed our check, as it did no better between like cases than predicting no change. On Si its +1/0 levels were on average 0.31 eV too low (28%), and its 0/−1 levels 0.13 eV too high (12%). On SiC those of a C adatom over a second-layer C, which may not be the measured centre, were 2.01 eV too high (62%). Against 46 measured levels of main-group defects in bulk crystals, placed in the middle of such stacks' channels, HSE06 gave a value for 43, and was 0.13 eV off on average (7% of the gap). That missed our marks, but beat predicting no change between like cases. Against 24 measured levels of transition metals placed likewise, HSE06 was 0.18 eV off on average (13% of the gap). That passed our check. Against 9 measured levels in insulators, which are less surely assigned, HSE06 gave a value for 7, and was 0.54 eV off on average (8% of the insulator's calculated gap), mostly too low. That missed our marks, but beat predicting no change between like cases. Against 36 measured valence offsets at insulators, HSE06 was 0.73 eV off on average (36% of their size), mostly too low. That missed our marks, but beat predicting no change between like cases. HSE06's isotropic hyperfine couplings were a median of 22% from 9 measured ones. That missed our marks, but beat predicting no change between like cases. For amorphous HfO₂ on amorphous SiO₂, the HSE06 barrier for holes from amorphous HfO₂ into amorphous SiO₂, as a mean over its interfaces, is 0.37 eV (36%) under the median of 2 laboratories' measurements."], "members": [{"member": "F", "note": "Bare: In HSE06's charge +2 the stack has rebonded well beyond the defect, and an atom over 5 Å away has moved by over 1 Å. Its energy and levels include that rearrangement. With the passivant: In HSE06 these atoms have left their sites in the clean stack, by up to 1.8 Å: in charge −1, O191. The energies and levels of such a charge include that rearrangement.", "HSE06": 4.79, "HISS": 5.48, "TASK": 4.64, "r²SCAN": 3.98}, {"member": "H", "note": "In HSE06's charge +3 the passivant has left the vacancy's neighbours, and bonds only to O79. That charge's energies and levels are those of the open vacancy with the passivant beside it. In HSE06's charge +2 the passivant has left the vacancy's neighbours, and bonds only to O210. That charge's energies and levels are those of the open vacancy with the passivant beside it. Bare: In HSE06's charge +2 the stack has rebonded well beyond the defect, and an atom over 5 Å away has moved by over 1 Å. Its energy and levels include that rearrangement. With the passivant: In r²SCAN charge +3 lies 0.83 eV lower, by its relaxation alone, once the defect has moved to a site nearby, which isn't counted here. With the passivant: In HSE06 these atoms have left their sites in the clean stack, by up to 1.8 Å: in charge −1, O191. The energies and levels of such a charge include that rearrangement.", "HSE06": 4.72, "HISS": 5.43, "TASK": 4.37, "r²SCAN": 3.91}], "agreement": {"margin": 0.05, "HISS against HSE06": {"on_each_member's_sign": {"agree": 2, "disagree": 0}, "on_each_pair's_order": {"agree": 0, "disagree": 0, "too_close_to_tell": 1}, "mean_difference": 0.7, "mean_absolute_difference_as_percent_of_the_mean_size": 14.7, "mean_absolute_difference_in_changes_between_members_as_percent_of_their_mean_size": 28.6}, "TASK against HSE06": {"on_each_member's_sign": {"agree": 2, "disagree": 0}, "on_each_pair's_order": {"agree": 1, "disagree": 0}, "mean_difference": -0.25, "mean_absolute_difference_as_percent_of_the_mean_size": 5.3, "mean_absolute_difference_in_changes_between_members_as_percent_of_their_mean_size": 285.7}, "r²SCAN against HSE06": {"on_each_member's_sign": {"agree": 2, "disagree": 0}, "on_each_pair's_order": {"agree": 1, "disagree": 0}, "mean_difference": -0.81, "mean_absolute_difference_as_percent_of_the_mean_size": 17.0, "mean_absolute_difference_in_changes_between_members_as_percent_of_their_mean_size": 0.0}}}]}